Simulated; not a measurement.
{"formula": "AuZn", "space_group": "Pm-3m", "property": "orbital make-up of the electronic states", "method": {"name": "r²SCAN, with Löwdin's projections of the states", "program": "our DFT code", "known_error": "In our tests on 61 crystals, our DFT code and VASP agreed within 0.05 eV on a centre and 1 point on a share nine times in ten, but another choice of orbitals often changes a share by 10 to 60% of itself, and typically moves a centre by 0.1 eV, or by 0.3 for an early metal's d and 0.7 for a metal's p."}, "notes": ["Our DFT code projects the states on free atoms' orbitals, made orthogonal by Löwdin's method, and our own script averages over energy, so counts and shares are approximate.", "A shell's centre is the mean energy of the middle 80% of its filled states, over all its element's atoms, and its marks are the means around their 10% and 90% points. Its count includes its share of the bonds, so a formally empty shell has one too.", "In our tests against measurement (in arXiv:1505.05245 and arXiv:2007.11150), r²SCAN put the d states of Zn and Cd 1.6 to 3.2 eV too high.", "Energies are from the Fermi level, and states are counted down to −12 eV, or −17 for Zn 3d. A shell may have gaps between its marks, so its centre is a mean and needn't be a level. Weight in a distant band can pull a mark far out, and the centre too.", "Densities of states are of both spins, and are converged to about 5%, except beside narrow peaks and in dips. Those at the Fermi level are averaged over about 0.1 eV, so beside a steep edge they take in its tail.", "These states are calculated without spin–orbit coupling, which would split Au 5d.", "The remaining notes are on the crystal's structure and ground state.", "A real form can lie above another if it is made at high pressure or temperature. DFT can also misrank two forms, as r²SCAN puts rutile above anatase, and hcp Co above bcc."], "caution": "Some of these results are doubtful; see the notes after them.", "structure": {"cell": {"a": 3.149}, "sites": [["Au", "1a", 0, 0, 0], ["Zn", "1b", 0.5, 0.5, 0.5]], "relaxed_in": "r²SCAN", "starting_structure": "a calculated one from the Open Quantum Materials Database"}, "values": {"filled_shells": {"Au 5d": {"electrons_per_atom": 9.8, "centre_eV": -5.15, "lower_mark_eV": -7.2, "upper_mark_eV": -3.8}, "Zn 3d": {"electrons_per_atom": 10.0, "centre_eV": -7.93, "lower_mark_eV": -8.4, "upper_mark_eV": -6.8}}, "states_at_the_fermi_level_per_eV_per_atom": 0.23, "mean_states_per_eV_per_atom_in_ranges_from_the_fermi_level": {"−1.5 to 0 eV": 0.26, "−0.3 to 0 eV": 0.24, "0 to 0.3 eV": 0.22, "0 to 1.5 eV": 0.21}, "shares_at_the_fermi_level_percent": {"Au 5d": 12, "Zn 3d": 1, "the rest": 87}, "states_at_the_fermi_level_per_eV_per_atom_of_its_element": {"Au 5d": 0.053, "Zn 3d": 0.005}}, "ground_state": {"method": "r²SCAN", "program": "our DFT code", "energy_above_hull_meV_per_atom": 11, "magnetic_order": "none"}, "notes_on_the_results": {"notes": ["Within 1.5 eV of the Fermi level the density of states, per eV and atom and averaged over about 0.1 eV, is highest (0.29) at the lower end of that range. Within 1.5 eV of the Fermi level it is lowest (0.19) at +0.85 eV.", "The rest of the states lies in shells that aren't named, such as most elements' outer s, or in no orbital, as between the atoms. At the Fermi level it is so large that the named shells are a poor description. Most metals' empty p shells aren't projected on, so their neighbours' counts and shares take in part of that weight.", "The remaining notes are on the crystal's structure and ground state.", "The crystal's relaxation began in space group Cmmm with 2 atoms in the primitive cell, and ended within 0.03 Å of the higher symmetry of space group Pm-3m.", "The crystal lies 11 meV per atom above another structure of this formula, one built by analogy with a form of AuBe, in space group P2_13."]}, "run_times": {"this_property": ["Our DFT code, r²SCAN single point with density of states (2 atoms, 11×11×11 k-mesh, 21×21×21 k-mesh for the density of states): 11 s on 4 vCPUs (Intel Xeon)."]}}